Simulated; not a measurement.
{"formula": "NiPd4AlP", "space_group": "P4/mmm", "property": "Bader charges", "method": {"name": "r²SCAN, with Bader's analysis of the density", "program": "our DFT code", "known_error": "In our tests on over 100 crystals, our DFT code's and VASP's mean charges of an element differed by 0.01 e in the median, and by about 0.3 e at most, in perchlorates, where our DFT code's match a calculation with all the electrons."}, "notes": ["A Bader charge is not an oxidation state: in a salt it's usually smaller, and in an alloy it also counts how the atoms share the space.", "Our own script averages the atoms' charges, and gives any maximum of the density on a bond between two like atoms of a non-metal or metalloid to those atoms.", "Electrons between the atoms, as in an electride, count as an atom's unless the density has a maximum there."], "values": {"mean_charges_e": {"Ni": -0.07, "Pd": -0.45, "Al": 1.88, "P": -0.02}, "mean_basin_volumes_Å3": {"Ni": 12.1, "Pd": 16.8, "Al": 6.4, "P": 12.7}}, "structure": {"cell": {"a": 3.882, "c": 6.518}, "sites": [["Ni", "1a", 0, 0, 0], ["Pd", "4i", 0, 0.5, 0.2768], ["Al", "1c", 0.5, 0.5, 0], ["P", "1b", 0, 0, 0.5]], "relaxed_in": "r²SCAN", "starting_structure": "a calculated one from the Open Quantum Materials Database"}, "ground_state": {"method": "r²SCAN", "program": "our DFT code", "energy_above_hull_meV_per_atom": 67, "magnetic_order": "none"}, "run_times": {"this_property": ["Our DFT code, r²SCAN single point with Bader charges (7 atoms, 968 k-points): 25 s on 4 vCPUs (AMD EPYC)."]}}